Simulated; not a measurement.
{"formula": "PrPS4", "space_group": "I4_1/acd", "property": "lattice thermal conductivity", "of": {"temperature_K": 600}, "method": {"name": "the phonons' Boltzmann equation with three-phonon, four-phonon and isotope scattering, and wave-like tunnelling between branches, on forces from r²SCAN", "program": "Our DFT code, phono3py 4.13 and FourPhonon 1.3, with our own scripts for the force constants", "known_error": "In our test of r²SCAN near 300 K on 7 crystals with such strongly damped phonons, it was typically a factor of 1.4 from the measured value, and mostly too low."}, "notes": ["The conductivity is a mean over directions, for the perfect lattice as it is at 0 K, whether or not that survives to this temperature.", "The force constants were fitted to the forces in 30 randomly displaced supercells, with Born charges found by perturbation theory in our DFT code with r²SCAN.", "The strongest bonds set the cubic forces' share, which says little of a loosely held atom.", "The carriers' medians are weighted by the heat that each mode carries, and that of the free path needn't be the product of the other two. These medians follow whichever modes still carry the heat, so more scattering can raise them.", "Branches are counted from the lowest at each wavevector.", "The phonons' mesh has 150 wavevectors, and a listed mode's share of the heat is that of all its equivalent wavevectors together. The modes nearest Γ also stand for the longer waves that the mesh misses, so their shares, and those of the lowest frequencies, depend on the mesh.", "Tunnelling between branches is in the conductivity, and is left out of the shares of the heat and of the medians.", "The 4f levels of Pr, which scatter phonons and hold heat in a real crystal, are left out.", "An element's sites are numbered in the order in which the structure lists them.", "Wavevectors q are in the reciprocal axes of the conventional cell.", "Our tests of these vibrations against measurement had no crystal with a partly filled 4f shell in the core.", "The remaining notes are on the crystal's structure and ground state.", "Pr is calculated as trivalent, with its 4f electrons held in the core, so their moment and levels are left out. Its PAW file is pslibrary's, regenerated with an added f projector that was set by agreement with VASP.", "The gap in r²SCAN is usually too narrow, but the 4f levels that are left out, above all Pr's and Tb's, can really lie inside a wide gap, and make the real one narrower still."], "caution": "Some of these results are doubtful; see the notes after them.", "structure": {"origin_choice": 2, "cell": {"a": 11.015, "c": 19.542}, "sites": [["Pr", "8a", 0, 0.25, 0.375], ["Pr", "8b", 0, 0.25, 0.125], ["P", "16e", 0.0374, 0, 0.25], ["S", "32g", 0.0671, 0.0017, 0.8362], ["S", "32g", 0.0936, 0.1131, 0.0017]], "relaxed_in": "r²SCAN", "starting_structure": "a measured one from the Crystallography Open Database"}, "values": {"conductivity_W_per_m_K": 1.2, "conductivity_by_axis_W_per_m_K": {"a": 1.2, "b": 1.2, "c": 1.2}, "isotopically_pure_conductivity_W_per_m_K": 1.2, "conductivity_in_100_nm_grains_W_per_m_K": 0.87, "conductivity_by_axis_within_one_100_nm_grain_W_per_m_K": {"a": 0.87, "b": 0.87, "c": 0.89}, "frequency_below_which_heat_is_carried_in_100_nm_grains_cm-1": {"50%": 35, "90%": 72}, "percent_of_heat_by_the_lowest_three_branches_in_100_nm_grains": 71, "lattice_thermal_diffusivity_mm2_per_s": 0.74, "isochoric_heat_capacity_MJ_per_m3_K": 1.61, "heat_carriers": {"median_free_path_nm": 36, "median_speed_km_per_s": 2.3, "median_lifetime_ps": 15, "percent_of_heat_capacity_that_carries_half_the_heat": 0.26}, "frequency_below_which_heat_is_carried_cm-1": {"50%": 30, "90%": 62}, "percent_of_heat_by_frequency_cm-1": {"0 to 20": 24, "20 to 30": 26, "30 to 40": 23, "40 to 50": 10, "50 to 60": 6, "60 to 70": 4, "70 to 80": 2, "80 to 90": 1, "over 90": 4}, "percent_of_heat_by_branch": {"1": 27, "2": 26, "3": 27, "4": 3, "5": 3, "6": 1, "7 to 144": 14}, "modes_that_carry_the_most_heat": [{"branch": 3, "at": "q = (1/5, 0, 1/3)", "equivalent_wavevectors": 8, "frequency_cm-1": 36, "speed_km_per_s": 3.8, "lifetime_ps": 15, "percent_of_heat": 6.8}, {"branch": 1, "at": "q = (1/5, 0, 0)", "equivalent_wavevectors": 4, "frequency_cm-1": 13, "speed_km_per_s": 2.1, "lifetime_ps": 76, "percent_of_heat": 6.5}, {"branch": 3, "at": "q = (1/5, 0, 0)", "equivalent_wavevectors": 4, "frequency_cm-1": 25, "speed_km_per_s": 4.0, "lifetime_ps": 19, "percent_of_heat": 5.8}, {"branch": 2, "at": "q = (1/5, 0, 0)", "equivalent_wavevectors": 4, "frequency_cm-1": 15, "speed_km_per_s": 2.5, "lifetime_ps": 49, "percent_of_heat": 5.6}, {"branch": 1, "at": "q = (1/5, 0, 1/3)", "equivalent_wavevectors": 8, "frequency_cm-1": 19, "speed_km_per_s": 2.2, "lifetime_ps": 31, "percent_of_heat": 4.7}, {"branch": 3, "at": "q = (0, 0, 1/3)", "equivalent_wavevectors": 2, "frequency_cm-1": 28, "speed_km_per_s": 4.9, "lifetime_ps": 22, "percent_of_heat": 4.5}, {"branch": 3, "at": "q = (1/5, 1/5, 0)", "equivalent_wavevectors": 4, "frequency_cm-1": 35, "speed_km_per_s": 3.8, "lifetime_ps": 16, "percent_of_heat": 3.8}, {"branch": 2, "at": "q = (1/5, 0, 1/3)", "equivalent_wavevectors": 8, "frequency_cm-1": 21, "speed_km_per_s": 2.4, "lifetime_ps": 20, "percent_of_heat": 3.7}], "heat_capacity_weighted_anharmonic_linewidth_percent_of_frequency": 4.9, "cubic_forces_at_classical_thermal_displacements_percent_of_harmonic": 23, "four_phonon_percent_of_heat_carrying_phonons_scattering": 12, "tunnelling_percent_of_conductivity": 22}, "ground_state": {"method": "r²SCAN", "program": "our DFT code", "energy_above_hull_meV_per_atom": 0, "magnetic_order_without_4f_moments": "none"}, "notes_on_the_results": {"notes": ["The conductivity would be 11% higher without four-phonon scattering, and unchanged in the relaxation-time approximation.", "Our own correction for the longest sound waves, which phono3py's mesh samples poorly, gives 17% of the conductivity.", "The grains' walls are taken to scatter every phonon. The conductivity in grains includes 0.27 W/(m K) of tunnelling, which was calculated again with the walls' scattering added to the modes' widths. The values by axis within one grain include tunnelling.", "Tunnelling isn't calculated again for the mean values without four-phonon scattering and with one isotope of each element, but is held at 0.27 W/(m K).", "By the fitted force constants, the lowest optical mode at Γ is 48 cm⁻¹, moving the atoms mostly perpendicular to c, with 65% of its kinetic energy on Pr (43% on Pr2 and 22% on Pr1) and 29% on S (16% on S1 and 13% on S2); and the lowest mode of the waves that double the cell, at the zone-boundary point q = (0, 0, 1), is 30 cm⁻¹, moving the atoms mostly perpendicular to c, with 57% of its kinetic energy on Pr (30% on Pr1 and 26% on Pr2) and 37% on S (23% on S2 and 14% on S1). Under 40 cm⁻¹ the fit can be off by tens of cm⁻¹, and can hide a weak instability. A mode can be low because its atoms are heavy, so these shares needn't show which atom is held most loosely.", "At 600 K its phonons are strongly damped. Heat then also shifts their frequencies, which is left out, and can change the value by a third or more.", "A separate calculation of its harmonic spectrum, by frozen waves, found no imaginary mode at its own wavevectors.", "The remaining notes are on the crystal's structure and ground state.", "Learned potentials relaxed some other structures of this formula and put them higher, and DFT didn't calculate them, so one may still be lower."]}, "run_times": {"this_property": ["Drawing of randomly displaced supercells: 4 s on 4 vCPUs (Intel Xeon).", "Our DFT code, r²SCAN single point, 34 runs: from 15 s (144 atoms, 2 k-points) to 1.9 min (240 atoms, 4 k-points) on 16 vCPUs (AMD EPYC), summing to 29 min.", "Our DFT code, r²SCAN DFPT permittivity and Born charges with their ground state (48 atoms, 16 k-points, 16-point k-mesh for the field's response in a reduced basis): 8.9 min on 16 vCPUs (AMD EPYC).", "phono3py and FourPhonon, phonon Boltzmann transport with three-phonon scattering and randomly sampled four-phonon processes, after a fit of force constants to given forces (48 atoms, 150 three-phonon q-points): 13 min on 16 vCPUs (Intel Xeon).", "Together these used 13 vCPU-hours."]}}